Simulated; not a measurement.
{"series": "Al0.67Sc0.33N with 8 X on cation sites, in a cell of 48 formula units, as a film at -2% strain", "what_changes": "the element X", "about": "These values are gathered from the members' own records, and the series may have further members that aren't given here. A pair of members is compared in the methods that have both. The methods disagree on it if two put it in opposite orders, each by more than any stated margin, and it's otherwise too close to tell if one is within that margin. Signs are counted likewise. A percentage is null where the mean size is within the margin. Agreement between methods doesn't show that they're right.", "quantities": [{"quantity": "the wurtzite phase's gap, in eV", "methods_and_checks": ["DFT, from structures that the learned potential PET-MAD proposed. Each semilocal functional has its own relaxations, and any other method is a single point on those of r²SCAN+rVV10. A film is a bulk cell, strained from its own composition's stress-free wurtzite phase. The gap counts a defect's level. The nearest checks against measurements follow. The HSE06 gap, against AlScN, AlBN, AlYN and ZnMgO films: 12% off on 13 values (mark 10%); the changes are 39% off; 7 of 8 go the right way. This missed our marks."], "members": [{"member": "B", "r²SCAN+rVV10": 2.53, "r²SCAN": 2.51, "PBEsol": 2.27, "LDA": 2.25, "HSE06": 3.38}, {"member": "Y", "r²SCAN+rVV10": 3.23, "r²SCAN": 3.26, "PBEsol": 2.82, "LDA": 2.78, "HSE06": 4.08}, {"member": "La", "r²SCAN+rVV10": 2.53, "r²SCAN": 2.55, "PBEsol": 2.13, "LDA": 2.14, "HSE06": 3.31}, {"member": "Ga", "r²SCAN+rVV10": 3.93, "r²SCAN": 3.95, "PBEsol": 3.47, "LDA": 3.47, "HSE06": 4.83}], "agreement": {"margin": 0.03, "all methods": {"on_each_member's_sign": {"agree": 4, "disagree": 0}, "on_each_pair's_order": {"agree": 5, "disagree": 1}}, "r²SCAN against r²SCAN+rVV10": {"on_each_member's_sign": {"agree": 4, "disagree": 0}, "on_each_pair's_order": {"agree": 5, "disagree": 0, "too_close_to_tell": 1}, "mean_difference": 0.0125, "mean_absolute_difference_as_percent_of_the_mean_size": 0.7, "mean_absolute_difference_in_changes_between_members_as_percent_of_their_mean_size": 3.1}, "PBEsol against r²SCAN+rVV10": {"on_each_member's_sign": {"agree": 4, "disagree": 0}, "on_each_pair's_order": {"agree": 5, "disagree": 0, "too_close_to_tell": 1}, "mean_difference": -0.382, "mean_absolute_difference_as_percent_of_the_mean_size": 12.5, "mean_absolute_difference_in_changes_between_members_as_percent_of_their_mean_size": 12.4}, "LDA against r²SCAN+rVV10": {"on_each_member's_sign": {"agree": 4, "disagree": 0}, "on_each_pair's_order": {"agree": 5, "disagree": 0, "too_close_to_tell": 1}, "mean_difference": -0.395, "mean_absolute_difference_as_percent_of_the_mean_size": 12.9, "mean_absolute_difference_in_changes_between_members_as_percent_of_their_mean_size": 12.2}, "HSE06 against r²SCAN+rVV10": {"on_each_member's_sign": {"agree": 4, "disagree": 0}, "on_each_pair's_order": {"agree": 5, "disagree": 0, "too_close_to_tell": 1}, "mean_difference": 0.845, "mean_absolute_difference_as_percent_of_the_mean_size": 27.7, "mean_absolute_difference_in_changes_between_members_as_percent_of_their_mean_size": 7.3}}}, {"quantity": "the barrier to uniform reversal by the layered hexagonal structure, in meV per formula unit", "methods_and_checks": ["DFT, from structures that the learned potential PET-MAD proposed. Each semilocal functional has its own relaxations, and any other method is a single point on those of r²SCAN+rVV10. A film is a bulk cell, strained from its own composition's stress-free wurtzite phase. A barrier is its top over the starting state, so it leaves out the larger climb from any lower structure on the way. Barriers have no measured values. The nearest checks against measurements follow, for r²SCAN+rVV10. The steepest slope of a uniform reversal's energy against its polarisation, in stress-free cells, against alloy films' coercive fields: 4.0 times as large on 9 values (mark 50%). This missed our marks. In clamped AlScN it's 6 times. Films switch by nuclei and moving walls. That slope's relative changes, against those of coercive fields: the changes are 39% off; 12 of 14 go the right way. This met our marks."], "members": [{"member": "B", "r²SCAN+rVV10": 291.6, "r²SCAN": 295.6, "PBEsol": 264.6, "LDA": 266.3, "HSE06": 293.2}, {"member": "Y", "r²SCAN+rVV10": 276.5, "r²SCAN": 294.8, "PBEsol": 224.3, "LDA": 211.8, "HSE06": 279.7}, {"member": "La", "r²SCAN+rVV10": 337.4, "r²SCAN": 338.4, "PBEsol": 300.8, "LDA": 303.2, "HSE06": 340.5}, {"member": "Ga", "r²SCAN+rVV10": 410.9, "r²SCAN": 418.0, "PBEsol": 371.9, "LDA": 373.5, "HSE06": 410.1}], "agreement": {"margin": 2.0, "all methods": {"on_each_member's_sign": {"agree": 4, "disagree": 0}, "on_each_pair's_order": {"agree": 5, "disagree": 0, "too_close_to_tell": 1}}, "r²SCAN against r²SCAN+rVV10": {"on_each_member's_sign": {"agree": 4, "disagree": 0}, "on_each_pair's_order": {"agree": 5, "disagree": 0, "too_close_to_tell": 1}, "mean_difference": 7.6, "mean_absolute_difference_as_percent_of_the_mean_size": 2.3, "mean_absolute_difference_in_changes_between_members_as_percent_of_their_mean_size": 12.2}, "PBEsol against r²SCAN+rVV10": {"on_each_member's_sign": {"agree": 4, "disagree": 0}, "on_each_pair's_order": {"agree": 6, "disagree": 0}, "mean_difference": -38.7, "mean_absolute_difference_as_percent_of_the_mean_size": 11.8, "mean_absolute_difference_in_changes_between_members_as_percent_of_their_mean_size": 17.4}, "LDA against r²SCAN+rVV10": {"on_each_member's_sign": {"agree": 4, "disagree": 0}, "on_each_pair's_order": {"agree": 6, "disagree": 0}, "mean_difference": -40.4, "mean_absolute_difference_as_percent_of_the_mean_size": 12.3, "mean_absolute_difference_in_changes_between_members_as_percent_of_their_mean_size": 27.0}, "HSE06 against r²SCAN+rVV10": {"on_each_member's_sign": {"agree": 4, "disagree": 0}, "on_each_pair's_order": {"agree": 6, "disagree": 0}, "mean_difference": 1.78, "mean_absolute_difference_as_percent_of_the_mean_size": 0.7, "mean_absolute_difference_in_changes_between_members_as_percent_of_their_mean_size": 3.0}}}, {"quantity": "the barrier on the lowest free path found, in meV per formula unit", "methods_and_checks": ["DFT, from structures that the learned potential PET-MAD proposed. Each semilocal functional has its own relaxations, and any other method is a single point on those of r²SCAN+rVV10. A film is a bulk cell, strained from its own composition's stress-free wurtzite phase. A barrier is its top over the starting state, so it leaves out the larger climb from any lower structure on the way. On a free path the rows of atoms needn't reverse in step, so its barrier depends on the cell's size. The main method is r²SCAN+rVV10. The other methods have only the saddle that is highest in the main one. Barriers have no measured values. The nearest checks against measurements follow, for r²SCAN+rVV10. The steepest slope of a uniform reversal's energy against its polarisation, in stress-free cells, against alloy films' coercive fields: 4.0 times as large on 9 values (mark 50%). This missed our marks. In clamped AlScN it's 6 times. Films switch by nuclei and moving walls. That slope's relative changes, against those of coercive fields: the changes are 39% off; 12 of 14 go the right way. This met our marks."], "members": [{"member": "B", "r²SCAN+rVV10": 55.8, "r²SCAN": 56.3, "PBEsol": 52.9, "LDA": 53.2, "HSE06": 57.8}, {"member": "Y", "r²SCAN+rVV10": 55.1, "r²SCAN": 53.0, "PBEsol": 51.8, "LDA": 53.3, "HSE06": 51.3}, {"member": "La", "r²SCAN+rVV10": 37.6, "r²SCAN": 33.1, "PBEsol": 36.0, "LDA": 38.7, "HSE06": 31.4}, {"member": "Ga", "note": "Its own record lists a doubt. ", "r²SCAN+rVV10": 77.5, "r²SCAN": 72.7, "PBEsol": 74.1, "LDA": 78.7, "HSE06": 70.8}], "agreement": {"margin": 2.0, "all methods": {"on_each_member's_sign": {"agree": 4, "disagree": 0}, "on_each_pair's_order": {"agree": 5, "disagree": 0, "too_close_to_tell": 1}}, "r²SCAN against r²SCAN+rVV10": {"on_each_member's_sign": {"agree": 4, "disagree": 0}, "on_each_pair's_order": {"agree": 5, "disagree": 0, "too_close_to_tell": 1}, "mean_difference": -2.72, "mean_absolute_difference_as_percent_of_the_mean_size": 5.3, "mean_absolute_difference_in_changes_between_members_as_percent_of_their_mean_size": 15.2}, "PBEsol against r²SCAN+rVV10": {"on_each_member's_sign": {"agree": 4, "disagree": 0}, "on_each_pair's_order": {"agree": 5, "disagree": 0, "too_close_to_tell": 1}, "mean_difference": -2.8, "mean_absolute_difference_as_percent_of_the_mean_size": 5.0, "mean_absolute_difference_in_changes_between_members_as_percent_of_their_mean_size": 4.8}, "LDA against r²SCAN+rVV10": {"on_each_member's_sign": {"agree": 4, "disagree": 0}, "on_each_pair's_order": {"agree": 5, "disagree": 0, "too_close_to_tell": 1}, "mean_difference": -0.525, "mean_absolute_difference_as_percent_of_the_mean_size": 3.0, "mean_absolute_difference_in_changes_between_members_as_percent_of_their_mean_size": 11.9}, "HSE06 against r²SCAN+rVV10": {"on_each_member's_sign": {"agree": 4, "disagree": 0}, "on_each_pair's_order": {"agree": 5, "disagree": 0, "too_close_to_tell": 1}, "mean_difference": -3.68, "mean_absolute_difference_as_percent_of_the_mean_size": 8.3, "mean_absolute_difference_in_changes_between_members_as_percent_of_their_mean_size": 23.7}}}, {"quantity": "the polarisation that reverses by the layered hexagonal structure, in μC/cm²", "methods_and_checks": ["DFT, from structures that the learned potential PET-MAD proposed. Each semilocal functional has its own relaxations, and any other method is a single point on those of r²SCAN+rVV10. A film is a bulk cell, strained from its own composition's stress-free wurtzite phase. The nearest checks against measurements follow, for r²SCAN+rVV10. The polarisation, against the remanent one of AlScN, AlBN, AlYN, AlGdN, GaScN and ZnMgO films: 7% off on 15 values (mark 10%); the changes are 37% off; 6 of 6 go the right way. This met our marks."], "members": [{"member": "B", "r²SCAN+rVV10": 113.2, "r²SCAN": 113.5, "PBEsol": 111.4, "LDA": 112.3}, {"member": "Y", "r²SCAN+rVV10": 104.4, "r²SCAN": 105.5, "PBEsol": 101.9, "LDA": 101.3}, {"member": "La", "r²SCAN+rVV10": 106.9, "r²SCAN": 106.7, "PBEsol": 106.0, "LDA": 107.2}, {"member": "Ga", "r²SCAN+rVV10": 124.7, "r²SCAN": 124.8, "PBEsol": 124.3, "LDA": 125.7}], "agreement": {"margin": 0.3, "all methods": {"on_each_member's_sign": {"agree": 4, "disagree": 0}, "on_each_pair's_order": {"agree": 6, "disagree": 0}}, "r²SCAN against r²SCAN+rVV10": {"on_each_member's_sign": {"agree": 4, "disagree": 0}, "on_each_pair's_order": {"agree": 6, "disagree": 0}, "mean_difference": 0.325, "mean_absolute_difference_as_percent_of_the_mean_size": 0.4, "mean_absolute_difference_in_changes_between_members_as_percent_of_their_mean_size": 6.1}, "PBEsol against r²SCAN+rVV10": {"on_each_member's_sign": {"agree": 4, "disagree": 0}, "on_each_pair's_order": {"agree": 6, "disagree": 0}, "mean_difference": -1.4, "mean_absolute_difference_as_percent_of_the_mean_size": 1.2, "mean_absolute_difference_in_changes_between_members_as_percent_of_their_mean_size": 10.7}, "LDA against r²SCAN+rVV10": {"on_each_member's_sign": {"agree": 4, "disagree": 0}, "on_each_pair's_order": {"agree": 6, "disagree": 0}, "mean_difference": -0.675, "mean_absolute_difference_as_percent_of_the_mean_size": 1.2, "mean_absolute_difference_in_changes_between_members_as_percent_of_their_mean_size": 20.1}}}]}